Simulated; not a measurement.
{"formula": "Tm2ZnS4", "space_group": "Pnma", "property": "surface energy and band edges", "of": {"face": "(1 1 0)", "termination": "2 S, with ZnS2 at 0.15 Å beneath it as cut"}, "method": {"name": "r²SCAN on a slab, with HSE06 for the band edges that are marked so", "program": "our DFT code", "known_error": "In our tests on ten faces, ionisation energies were on average 0.4 eV off in HSE06 and 0.8 in r²SCAN, and up to 1.1 and 1.7 too low (MgO), and seven faces' affinities 0.3 and 0.4 eV off on average, and up to 0.9 and 1.2; the surface energy is untested."}, "notes": ["The band edges are the crystal's own, and leave out the face's states in the gap.", "The cut breaks 8.3 Tm–S (2.67 to 2.73 Å) and 4.2 Zn–S (2.35 to 2.37 Å) bonds per nm², for the two new faces together.", "The band edges leave out the 4f levels of Tm, which may really lie in the gap and set the ionisation energy or the affinity.", "The slab is bare and stoichiometric. A learned potential (PET-OMat) chose its cut and starting positions, from which r²SCAN relaxed it, with its middle held. A reconstruction may have been missed.", "The remaining notes are on the crystal's structure and ground state.", "Tm is calculated as trivalent, with its 4f electrons held in the core, so their moment and levels are left out. Its PAW file is pslibrary's, regenerated with an added f projector that was set by agreement with VASP.", "Tm's empty 4f level may really lie below the conduction band, and narrow the gap.", "The gap in r²SCAN is usually too narrow, unless a real 4f level lies inside it."], "caution": "Some of these results are doubtful; see the notes after them.", "structure": {"cell": {"a": 13.311, "b": 7.748, "c": 6.253}, "sites": [["Tm", "4a", 0, 0, 0], ["Tm", "4c", 0.2345, 0.25, 0.4962], ["Zn", "4c", 0.4084, 0.25, 0.912], ["S", "4c", 0.0707, 0.25, 0.7442], ["S", "4c", 0.4099, 0.25, 0.2761], ["S", "8d", 0.1681, 0.5121, 0.2436]], "relaxed_in": "r²SCAN", "starting_structure": "a measured one from the Crystallography Open Database", "slab": {"atoms": 84, "thickness_A": 20.1, "surface_cell": {"a": 6.25, "b": 15.4, "gamma": 90.0}}}, "values": {"surface_energy_J_per_m2": 0.83, "ionisation_energy_eV": 6.73, "electron_affinity_eV": 3.95, "ionisation_energy_hse06_eV": 7.11, "electron_affinity_hse06_eV": 3.74, "gap_at_face_eV": 2.4, "filled_surface_states_above_valence_top_eV": 0.38, "tensile_surface_stress_averaged_over_directions_N_per_m": 0.6, "outer_atoms_move_out_from_slab_middle_A": {"S": {"least": -0.32, "greatest": -0.04}}}, "ground_state": {"method": "r²SCAN", "program": "our DFT code", "energy_above_hull_meV_per_atom": 10, "magnetic_order_without_4f_moments": "none"}, "notes_on_the_results": {"notes": ["Relaxing forms new Zn–S bonds of 2.33 Å in place of severed ones.", "It moves Zn atoms by up to 1.5 Å, so the values are of a face that has rearranged, and may no longer end as it was cut.", "The remaining notes are on the crystal's structure and ground state.", "Learned potentials relaxed some other structures of this formula and put them higher, and DFT didn't calculate them, so one may still be lower."]}, "run_times": {"this_property": ["The learned potential PET-OMat, first guess at the structure, which DFT may not use (28 atoms): 9 s on 4 vCPUs (AMD EPYC).", "The learned potential PET-OMat, screening and relaxations of candidate slabs, 4 runs (at most 128 atoms): from 83 s (1 face) to 7.0 min (13 faces) on 16 vCPUs (AMD EPYC), summing to 12 min.", "Our DFT code, r²SCAN relaxation in a fixed cell, 6 runs (cell with vacuum): from 26 s (28 atoms, 9 k-points, 5 steps) to 3.0 min (84 atoms, 6 k-points, 5 steps) on 16 vCPUs (Intel Xeon), summing to 8.1 min.", "Our DFT code, r²SCAN single point, 5 runs (cell with vacuum): from 29 s (56 atoms, 12 k-points) to 57 s (84 atoms, 8 k-points) on 16 vCPUs (Intel Xeon), summing to 3.7 min.", "Our DFT code, r²SCAN single point, 7 runs: from 32 s (28 atoms, 4 k-points, cell with vacuum) to 73 s (28 atoms, 12 k-points, cell with vacuum) on 4 vCPUs (Intel Xeon), summing to 6.4 min.", "Our DFT code, r²SCAN single point with band energies, 3 runs (cell with vacuum): from 83 s (56 atoms, 12 k-points, bands at 16 k-points) to 3.5 min (84 atoms, 8 k-points, bands at 14 k-points) on 16 vCPUs (Intel Xeon), summing to 8.2 min.", "Our DFT code, r²SCAN single point with band energies (28 atoms, 18 k-points, bands at 1 k-point): 26 s on 4 vCPUs (Intel Xeon).", "Our DFT code, HSE06 single point (28 atoms, 18 k-points): 1.9 min on 32 vCPUs (Intel Xeon).", "Our DFT code, HSE06 single point, 3 runs (cell with vacuum): from 7.5 min (28 atoms, 4 k-points) to 42 min (56 atoms, 2 k-points) on 16 vCPUs (Intel Xeon), summing to 78 min.", "Together these used 31 vCPU-hours.", "These runs were for 3 cuts of its faces together."]}}